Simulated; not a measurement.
{"formula": "InSe", "space_group": "R3m", "property": "point defect", "of": {"defect": "As on Se's site", "site": ["Se", "3a", 0, 0, 0.2832]}, "method": {"name": "HSE06 supercell at one k-point, with the atoms relaxed from where r²SCAN+rVV10 left them after a search in PBEsol, and corrected for its size, with r²SCAN+rVV10's changes of energy in a larger supercell of 128 atoms", "program": "VASP 6.6.1, with our DFT code for the band gap and the permittivities, and pydefect 0.10.1 for the correction", "known_error": "Only two deep acceptors' levels were checked, which were 0.06 and 0.13 eV deeper than measured; those tests had no larger supercell and no relaxation in the hybrid."}, "notes": ["Only the nearest neighbours are listed, so longer bonds may be left out. An element's sites are numbered in the order in which the structure lists them."], "caution": "Some of these results are doubtful; see the notes after them.", "values": {"host_band_gap_eV": 1.15, "stable_charges": [0, -1], "transition_levels": [{"charges": "0/-1", "above_valence_band_eV": null, "below_conduction_band_eV": null}]}, "structure": {"cell": {"a": 4.019, "c": 25.252}, "sites": [["In", "3a", 0, 0, 0], ["In", "3a", 0, 0, 0.1103], ["Se", "3a", 0, 0, 0.2832], ["Se", "3a", 0, 0, 0.4938]], "relaxed_in": "r²SCAN+rVV10", "starting_structure": "a calculated one from the Materials Project"}, "ground_state": {"method": "r²SCAN+rVV10", "program": "our DFT code", "energy_above_hull_meV_per_atom": 0, "magnetic_order": "none"}, "notes_on_the_results": {"notes": ["Charges from +1 to −1 were calculated, in a supercell of 48 atoms whose images lie 11.9 Å apart. There, at one mean-value k-point, away from Γ, VASP relaxed 17 defect structures with PBEsol, and then, with r²SCAN+rVV10, the best at each charge that the defect held. A relaxation stops, often at its first step in the second functional, once it is predicted to gain under 4 meV more in the first or 8 meV in the second, and that gain is counted. One that runs out of steps may have up to 50 meV left. The size correction (after Kumagai and Oba) uses a static permittivity of 7.6 to 10.7 by axis. Each of two sites of Se had its own search through the charges. The numbers here are for the site Se1, on which the defect costs least in r²SCAN+rVV10, to within 0.05 eV, at a charge of 0.", "VASP then relaxed the perfect cell and three of the defect's structures in HSE06, on the same lattice but without dispersion forces. The perfect cell's atoms moved by up to 0.03 Å, which gained 0.04 eV, and the defect's structures were given the same moves beforehand. The valence-band top is the perfect cell's highest level, moved by r²SCAN's step from its k-point to the true top, and the gap of 1.1 eV is HSE06's by our DFT code.", "A carrier is widely spread in the hybrid. In so small a cell its exchange with itself and the size correction then make its level too deep, so that isn't settled. In our tests such acceptors came out 0.15 to 0.35 eV deeper than measured.", "With r²SCAN+rVV10, VASP also relaxed the states that are stable or nearly so in a larger supercell, of 128 atoms whose images lie 16.1 Å apart, and corrected them likewise. That changed their energies by +0.16 eV at 0 and +0.02 eV at −1. HSE06 wasn't run in that cell, and its energies at those charges are given the same changes. A still larger cell might move a level by up to as much again, either way.", "As the Fermi level rises through the gap, the defect's charge goes from 0 to −1. (0/−1) isn't settled, and came out 0.16 eV above the valence-band top and 0.98 eV below the conduction-band bottom. No positive state was found to be stable in the gap.", "Counting from the valence-band top, the study from r²SCAN+rVV10's energies, in the same gap, has (0/−1) at 0.05 eV.", "At a charge of −1, it has 3 In at 2.59 Å, where Se had 3 In at 2.63 Å, and lies 0.3 Å off the site. At a charge of 0, with one unpaired electron, it has 3 In at 2.59 Å, where Se had 3 In at 2.63 Å.", "The defect's own relaxation in HSE06 gained 0.06 eV at +1, 0.01 eV at 0 and 0.01 eV at −1. At a charge of 0 a carrier has a wide orbital, which in so small a cell gains up to 0.09 eV too much by exchange with itself, so it may be bound that much less.", "The following capture's numbers are only for information, and aren't settled, since its level isn't. At a charge of 0 the defect can capture an electron from the conduction-band bottom, which frees 0.98 eV. The atoms then move, by 1.9 amu^½ Å in mass-weighted distance, and give 0.10 eV to phonons, so the emission peaks at 0.89 eV. Of that relaxation, 0.05 eV is the correction for the cell's size, mostly for the ions' polarisation beyond it. The motion and its forces are only those within the cell. They relax too little within the cell for the phonons' energy to be told from noise, but by a classical estimate the band is 0.17 eV wide at half its height at 300 K. As it came, that energy is 18 meV, for a Huang–Rhys factor of 5.3, which is only for information. The two states' parabolas cross 2.0 eV up, which is the classical barrier to capture without light. Any error in HSE06's gap passes into these energies.", "The levels on the other site are only for information, and are from r²SCAN+rVV10's energies in the first supercell, counted from HSE06's valence-band top. On Se2 it costs as much in mid-gap, and has (0/−1) shallow, about 0.04 eV from the valence-band top by a hydrogen-like model.", "The remaining notes are on the crystal's structure and ground state.", "At its size, the gap in r²SCAN+rVV10 is typically 20 to 40% too narrow, by our tests, and can be under half the real one."]}, "run_times": {"this_property": ["Our DFT code, r²SCAN single point, 2 runs (4 atoms): 4 s (100 k-points) and 9 s (392 k-points) on 4 vCPUs (AMD EPYC).", "Our DFT code, r²SCAN single point with band energies, 3 runs (4 atoms): from 7 s (196 k-points, bands at 4 k-points) to 11 s (242 k-points, bands at 150 k-points) on 4 vCPUs (AMD EPYC), summing to 26 s.", "Our DFT code, HSE06 single point (4 atoms, 196 k-points): 27 s on 16 vCPUs (AMD EPYC).", "Our DFT code, r²SCAN DFPT Γ-point phonons, permittivity and Born charges with their ground state (4 atoms, 242 k-points, further k-points of its own for the field's response): 24 s on 16 vCPUs (AMD EPYC).", "pydefect, finite-size charge corrections, 20 runs: 2 to 3 s each on 4 vCPUs, summing to 45 s.", "Its runs, timed or not, include those on the perfect crystal, and the semilocal search for the defect's structures."]}}